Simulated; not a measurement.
{"formula": "RbCdInBr6", "space_group": "P312", "property": "effective masses", "method": {"name": "r²SCAN+rVV10 without spin–orbit coupling or phonons, as the bare bands' conductivity masses, averaged over each edge's carriers at 300 K", "program": "The DFT code and BoltzTraP2 26.3.1", "known_error": "We have no test on bands as narrow as its holes', whose masses depend strongly on the functional, and whose real carriers often hop as small polarons, while in our tests the electrons' masses of 12 semiconductors were 8% off HSE06's."}, "notes": ["A carrier's mass is the harmonic mean over directions.", "The distance to the next band is the least at one k-point, among the states within 0.1 eV of the edge.", "Spin–orbit coupling on its heavy atoms can change the masses markedly.", "Values are capped at 50 mₑ. A heavier mass is only rough, and the interpolation's noise can make it far too light.", "Coordinates of k are in the reciprocal axes of the conventional cell.", "The remaining notes are on the crystal's structure and ground state.", "The gap of a halide in r²SCAN+rVV10 is typically 25 to 35% too narrow, by our tests."], "structure": {"cell": {"a": 7.034, "c": 7.438}, "sites": [["Rb", "1a", 0, 0, 0], ["Cd", "1d", "1/3", "2/3", 0.5], ["In", "1f", "2/3", "1/3", 0.5], ["Br", "6l", 0.373, 0.0087, 0.7116]], "relaxed_in": "r²SCAN+rVV10", "starting_structure": "a calculated one from the Alexandria database"}, "values": {"electron_mass_mₑ": 0.62, "electron_masses_by_direction_mₑ": {"in the ab plane": 0.63, "along c": 0.59}, "electron_density_of_states_mass_mₑ": 0.58, "effective_density_of_conduction_states_at_300_K_per_cm3": 1.1e+19, "conduction_bottom_at": "Γ", "distance_to_the_next_conduction_band_eV": 1.14, "hole_mass_mₑ": 5.2, "hole_masses_by_direction_mₑ": {"in the ab plane": 3.6, "along c": "over 50"}, "hole_density_of_states_mass_mₑ": 18, "effective_density_of_valence_states_at_300_K_per_cm3": 1.9e+21, "valence_top_at": "near k = (0.25, −0.12, 0.03)", "distance_to_the_next_valence_band_eV": 0.0}, "ground_state": {"method": "r²SCAN+rVV10", "program": "dft", "energy_above_hull_meV_per_atom": 29, "magnetic_order": "none"}, "notes_on_the_results": {"notes": ["The valence band comes within 0.02 eV of its top at a point near k = (0.11, 0.11, 0.28) too.", "Holes, whose edge lies at a point near k = (0.25, −0.12, 0.03): 3.56 mₑ in the ab plane and 86 along c, with a harmonic mean of 5.23. Their band comes within 0.02 eV of that edge at a point near k = (0.11, 0.11, 0.28). Their density-of-states mass, with all bands and valleys, is 17.7 mₑ. At the edge's own wavevector, the next band lies 0.07 eV lower. Among the states within 0.1 eV of the edge, that vertical distance falls to zero."]}, "run_times": {"this_property": ["r²SCAN+rVV10 single point with band energies, 2 runs (9 atoms, 48 k-points): 7 s (bands at 1 k-point) and 13 s (bands at 33 k-points) on 4 vCPUs (Intel Xeon).", "r²SCAN+rVV10 single point with band energies, 4 runs (9 atoms, 48 k-points): from 11 s (bands at 174 k-points) to 28 s (bands at 320 k-points) on 16 vCPUs (Intel Xeon), summing to 73 s.", "BoltzTraP2, band interpolation and Boltzmann transport (9 atoms, 7 bands, 429 irreducible k-points): 9 s on 4 vCPUs (Intel Xeon).", "Together these used 21 vCPU-minutes."]}}